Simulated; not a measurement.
{"formula": "Pd7As2Se2", "space_group": "C2/m", "property": "orbital make-up of the electronic states", "method": {"name": "r²SCAN, with Löwdin's projections of the states", "program": "our DFT code", "known_error": "In our tests on 61 crystals, our DFT code and VASP agreed within 0.05 eV on a centre and 1 point on a share nine times in ten, but another choice of orbitals often changes a share by 10 to 60% of itself, and typically moves a centre by 0.1 eV, or by 0.3 for an early metal's d and 0.7 for a metal's p."}, "notes": ["Our DFT code projects the states on free atoms' orbitals, made orthogonal by Löwdin's method, and our own script averages over energy, so counts and shares are approximate.", "A shell's centre is the mean energy of the middle 80% of its filled states, over all its element's atoms, and its marks are the means around their 10% and 90% points. Its count includes its share of the bonds, so a formally empty shell has one too.", "Energies are from the Fermi level, and states are counted down to −12 eV, or −17 for As 4s, As 4p and Se 4p. A shell may have gaps between its marks, so its centre is a mean and needn't be a level. Weight in a distant band can pull a mark far out, and the centre too.", "Densities of states are of both spins, and are converged to about 5%, except beside narrow peaks and in dips. Those at the Fermi level are averaged over about 0.1 eV, so beside a steep edge they take in its tail.", "The rest of the states lies in shells that aren't named, such as most elements' outer s, or in no orbital, as between the atoms. Most metals' empty p shells aren't projected on, so their neighbours' counts and shares take in part of that weight.", "These states are calculated without spin–orbit coupling, which would split Se 4p."], "values": {"filled_shells": {"Pd 4d": {"electrons_per_atom": 9.2, "centre_eV": -3.03, "lower_mark_eV": -5.2, "upper_mark_eV": -1.4}, "As 4s": {"electrons_per_atom": 1.7, "centre_eV": -11.75, "lower_mark_eV": -12.5, "upper_mark_eV": -4.0}, "As 4p": {"electrons_per_atom": 3.3, "centre_eV": -4.51, "lower_mark_eV": -6.3, "upper_mark_eV": -0.8}, "Se 4p": {"electrons_per_atom": 4.3, "centre_eV": -4.18, "lower_mark_eV": -6.3, "upper_mark_eV": -0.8}}, "states_at_the_fermi_level_per_eV_per_atom": 0.38, "mean_states_per_eV_per_atom_in_ranges_from_the_fermi_level": {"−1.5 to 0 eV": 0.67, "−0.3 to 0 eV": 0.44, "0 to 0.3 eV": 0.31, "0 to 1.5 eV": 0.42}, "shares_at_the_fermi_level_percent": {"Pd 4d": 48, "Se 4p": 22, "As 4p": 16, "As 4s": 3, "the rest": 11}, "states_at_the_fermi_level_per_eV_per_atom_of_its_element": {"Pd 4d": 0.28, "As 4s": 0.068, "As 4p": 0.33, "Se 4p": 0.46}}, "structure": {"cell": {"a": 7.563, "b": 9.887, "c": 5.518, "beta": 111.94}, "sites": [["Pd", "2a", 0, 0, 0], ["Pd", "4i", 0.4094, 0, 0.2099], ["Pd", "8j", 0.1782, 0.2594, 0.2035], ["As", "4h", 0, 0.3054, 0.5], ["Se", "4i", 0.1945, 0, 0.7447]], "relaxed_in": "r²SCAN", "starting_structure": "a calculated one from the Alexandria database"}, "ground_state": {"method": "r²SCAN", "program": "our DFT code", "energy_above_hull_meV_per_atom": 108, "magnetic_order": "none"}, "notes_on_the_results": {"notes": ["Within 1.5 eV of the Fermi level the density of states, per eV and atom and averaged over about 0.1 eV, is highest (1.17) at −1.45 eV. Within 1.5 eV of the Fermi level it is lowest (0.31) at +0.10 eV."]}, "run_times": {"this_property": ["Our DFT code, r²SCAN single point with density of states (11 atoms, 252 k-points, 1,872-point k-mesh for the density of states): 39 s on 16 vCPUs (AMD EPYC)."]}}